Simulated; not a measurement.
{"formula": "SmBO3", "space_group": "P-1", "property": "point defect", "of": {"defect": "O vacancy", "site": ["O", "2i", 0.0304, 0.0261, 0.7706]}, "method": {"name": "HSE06 supercell at one k-point, with the atoms held where r²SCAN left them after a search in PBEsol, and corrected for its size", "program": "VASP 6.6.1, with our DFT code for the band gap and the permittivities, and pydefect 0.10.1 for the correction", "known_error": "Seven anion vacancies' levels were 0.5 eV from measured ones on average."}, "notes": ["A charge more negative than −2 would be unusual for this defect, and isn't counted.", "The remaining notes are on the crystal's structure and ground state.", "A measured crystal that otherwise matches it is reported with a distortion to a lower symmetry, which the calculated one lacks.", "A real form can lie above another if it is made at high pressure or temperature. DFT can also misrank two forms, as r²SCAN puts rutile above anatase, and hcp Co above bcc.", "Sm is calculated as trivalent, with its 4f electrons held in the core, so their moment and levels are left out. Its PAW file is pslibrary's, regenerated with an added f projector that was set by agreement with VASP.", "Sm's empty 4f level may really lie below the conduction band, and narrow the gap.", "The gap in r²SCAN is usually too narrow, unless a real 4f level lies inside it."], "caution": "Some of these results are doubtful; see the notes after them.", "values": {"host_band_gap_eV": 6.97, "stable_charges": [2, 0, -1, -2], "further_charges_may_be_stable": true, "transition_levels": [{"charges": "+2/0", "above_valence_band_eV": 4.15, "below_conduction_band_eV": 2.82}, {"charges": "0/-1", "above_valence_band_eV": 5.79, "below_conduction_band_eV": 1.18}, {"charges": "-1/-2", "above_valence_band_eV": 5.86, "below_conduction_band_eV": 1.1}]}, "structure": {"cell": {"a": 6.234, "b": 6.487, "c": 6.492, "alpha": 93.09, "beta": 107.91, "gamma": 107.44}, "sites": [["Sm", "2i", 0.0589, 0.3455, 0.271], ["Sm", "2i", 0.4377, 0.2178, 0.8133], ["B", "2i", 0.0228, 0.7861, 0.2405], ["B", "2i", 0.4905, 0.2712, 0.2763], ["O", "2i", 0.0304, 0.0261, 0.7706], ["O", "2i", 0.0891, 0.3636, 0.6464], ["O", "2i", 0.1499, 0.717, 0.1281], ["O", "2i", 0.3752, 0.3845, 0.1279], ["O", "2i", 0.3781, 0.8343, 0.7971], ["O", "2i", 0.4541, 0.2661, 0.4708]], "relaxed_in": "r²SCAN", "starting_structure": "a measured one from the Crystallography Open Database"}, "ground_state": {"method": "r²SCAN", "program": "our DFT code", "energy_above_hull_meV_per_atom": 10, "magnetic_order_without_4f_moments": "none"}, "notes_on_the_results": {"notes": ["Charges from +2 to −4 were calculated, in a supercell of 100 atoms whose images lie 10.3 Å apart. There, at one mean-value k-point, away from Γ, VASP relaxed 18 defect structures with PBEsol, and then, with r²SCAN, the best at each charge that the defect held. A relaxation stops, often at its first step in the second functional, once it is predicted to gain under 4 meV more in the first or 8 meV in the second, and that gain is counted. One that runs out of steps may have up to 50 meV left. The size correction (after Kumagai and Oba) uses a static permittivity of 9.7 to 14.3 by axis. Of three sites it is on the one that is lowest at a charge of +2, by 1.12 and 1.42 eV in PBEsol. Its other charges were started only there, and on another site its levels may differ. Of the six sites that O has, only three were calculated.", "VASP then ran HSE06 on seven of the defect's structures and on the perfect cell, with the atoms held. Those are the states that were stable in r²SCAN or might become so, and the hybrid hasn't tested any other charge. The valence-band top is the perfect cell's highest level, moved by r²SCAN's step from its k-point to the true top, and the gap of 7.0 eV is HSE06's by our DFT code. The 4f electrons of Sm are held in the core, so any band edge, level or trapping that they would bring is left out.", "The study in r²SCAN has these doubts. At a charge of −4, but for the move of the conduction-band bottom to HSE06's, electrons are bound hardly more deeply than in the perfect crystal, if at all, and may lie on the host. So that charge isn't counted. Whether a charge more negative than −2 is stable isn't known, since that turns on an energy that this method can't give. The hybrid ran only on its structures, so a level beside a charge of −4 isn't settled here either.", "As the Fermi level rises through the gap, the defect's charge seems to go from +2 to 0, then −1, then −2, then −4. (+2/0) lies 4.15 eV above the valence-band top and 2.82 eV below the conduction-band bottom. It takes more than one electron at once (negative U), and there the charge +1 lies 0.56 eV higher. (0/−1) lies 5.79 eV above the valence-band top and 1.18 eV below the conduction-band bottom. (−1/−2) lies 5.86 eV above the valence-band top and 1.10 eV below the conduction-band bottom. (−2/−4) isn't settled, and came out 6.65 eV above the valence-band top and 0.32 eV below the conduction-band bottom. It takes more than one electron at once (negative U), and there the charge −3 lies 0.10 eV higher.", "Counting from the valence-band top, the study from r²SCAN's energies, in the same gap, has (+2/0) at 4.06 eV; (0/−1) at 5.71 eV; (−1/−2) at 5.82 eV; (−2/−4) at 6.62 eV. Not all of that study's levels are settled.", "At a charge of +2, one O atom nearby moves 1.5 Å, to lie between two empty sites, and then has 2 B at 1.46 Å. At a charge of 0, one O atom nearby moves 2.9 Å, into the empty site (so that the vacancy is then on that atom's site), and then has 1 B at 1.36 Å. At a charge of −1, with one unpaired electron and 79% of the atoms' spin on one B and three Sm, one O atom nearby moves 3.1 Å, into the empty site (so that the vacancy is then on that atom's site), and then has 1 B at 1.35 Å. At a charge of −2, its nearest B (at first 1.35 Å away) moves about 0.3 Å inwards. At a charge of −4, its nearest B (at first 1.35 Å away) moves about 0.25 Å inwards.", "At a charge of −4 the defect has more electrons than its kind usually holds. The extra electrons may be trapped on the host's atoms beside it, and no run shows whether they would be lower if trapped far away.", "At a charge of 0 and −1 the vacancy has moved from the site that is named to a neighbouring one, which may be of another kind. Only the nearest neighbours are listed, so longer bonds may be left out.", "The charge −1 is stable by only 0.04 eV, which is within this method's error, so it may not be stable at all. HSE06 often makes so wide a gap too narrow, by a few tenths of an eV or, in the widest, by over 2 eV, so levels may lie further from one edge or both than is given, and one just inside the true gap may be missed.", "The remaining notes are on the crystal's structure and ground state.", "The crystal's relaxation began in space group P1 with 20 atoms in the primitive cell, and ended within 0.03 Å of the higher symmetry of space group P-1.", "The crystal lies 10 meV per atom above another structure of this formula, one built by analogy with a form of GdBO₃, in space group C2/c."]}, "run_times": {"this_property": ["Our DFT code, r²SCAN single point (20 atoms, 48 k-points): 20 s on 4 vCPUs (Intel Xeon).", "Our DFT code, HSE06 single point with band energies (20 atoms, 3×3×3 k-mesh, bands at 4 k-points): 2.5 min on 16 vCPUs (Intel Xeon).", "Our DFT code, r²SCAN single point with band energies (20 atoms, 100 k-points, bands at 4 k-points): 6 s on 16 vCPUs (AMD EPYC).", "Our DFT code, r²SCAN DFPT Γ-point phonons, permittivity and Born charges with their ground state (20 atoms, 48 k-points): 15 min on 16 vCPUs (AMD EPYC).", "pydefect, finite-size charge corrections, 29 runs: 2 to 4 s each on 4 vCPUs, summing to 74 s.", "Its runs, timed or not, include those on the perfect crystal, and the semilocal search for the defect's structures."]}}